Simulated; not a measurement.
{"formula": "Mn4Pd5Au", "space_group": "C2/m", "property": "magnetic ground state among collinear orders", "method": {"name": "r²SCAN", "program": "dft", "known_error": "On metals of V to Ni other than oxides and halides in our tests, it told rightly whether a magnet has a net moment or is an antiferromagnet in 82 of 96, made strong magnets' net moments 14% too large on average, and gave moments to 13 of 22 that have no magnetic order. Its competing phases and elements may have used any of our builds. Put on one zero, their energies agreed within 0.13 meV per atom in nine of ten, but about one magnetic run in fifty ended in another state."}, "notes": ["The moments are spins alone, and a site's is that within a sphere whose radius is about 0.4 of its atom's shortest bond.", "A label such as Mn1 counts that element's sites, in the structure's order.", "The values with spin–orbit coupling rest on a further run, with no atom moved and the spins started along c. All the others leave it out.", "Plain r²SCAN's moments in the antiferromagnetic metals that we tested were about right where the measured ones are large, but 1 to 2 μB too high where those are about 2 μB or less. Plain r²SCAN also gives moments, small or large, to many metals that have no magnetic order.", "r²SCAN's large moments on Mn made several metals' volumes over 5% too large in our tests."], "caution": "Some of these results are doubtful; see the notes after them.", "structure": {"cell": {"a": 14.159, "b": 4.009, "c": 5.479, "beta": 104.45}, "sites": [["Mn", "4i", 0.2013, 0, 0.6095], ["Mn", "4i", 0.4022, 0, 0.1732], ["Pd", "2a", 0, 0, 0], ["Pd", "4i", 0.2046, 0, 0.1124], ["Pd", "4i", 0.3938, 0, 0.6749], ["Au", "2c", 0, 0, 0.5]], "relaxed_in": "r²SCAN", "starting_structure": "a calculated one from the Alexandria database"}, "values": {"magnetic_order": "antiferromagnetic", "kind_of_order_is_decided_in_this_method": true, "net_moment_μB_per_formula_unit": 0.0, "site_moments_μB": {"Mn1": [4.11, -4.11], "Mn2": [4.18, -4.18], "Pd1": [0.24, -0.24], "Pd2": [0.04, -0.04], "Pd3": [0.06, -0.06]}, "with_spin_orbit": {"sizes_of_spin_moments_μB": {"Mn": 4.15, "Pd": {"from": 0.04, "to": 0.25}}}, "without_it_on_the_same_k_points": {"sizes_of_spin_moments_μB": {"Mn": 4.15, "Pd": {"from": 0.04, "to": 0.25}}}, "list_of_orders": [{"order": "the ground state's order (spins opposed in all of the Mn1–Mn1 pairs at 2.99 Å, all of the Mn1–Mn2 pairs at 3.02 Å, none at 3.46 Å and none of the Mn2–Mn2 pairs at 3.62 Å)", "energy_meV_per_magnetic_atom": -99}, {"order": "spins opposed in all of the Mn1–Mn1 pairs at 2.99 Å, all of the Mn1–Mn2 pairs at 3.02 Å, none at 3.46 Å and all of the Mn2–Mn2 pairs at 3.62 Å", "energy_meV_per_magnetic_atom": -46}, {"order": "spins opposed in none of the Mn1–Mn1 pairs at 2.99 Å, all of the Mn1–Mn2 pairs at 3.02 Å, none at 3.46 Å and none of the Mn2–Mn2 pairs at 3.62 Å", "energy_meV_per_magnetic_atom": -40}, {"order": "parallel spins", "energy_meV_per_magnetic_atom": 0}]}, "ground_state": {"method": "r²SCAN", "program": "dft", "energy_above_hull_meV_per_atom": 15}, "notes_on_the_results": {"notes": ["By their coarse meshes of k-points, the list's energies can be several meV off.", "Spins are opposed in all of the Mn1–Mn1 pairs at 2.86 Å and in all of the Mn1–Mn2 pairs at 2.91 Å. The spins form alternating (010) layers, 2.0 Å apart.", "This is the lowest state found from 27 collinear starts. The list's distances and energies, per Mn, are from rougher runs with fewer k-points, on the structure relaxed from parallel spins. With the two compared states relaxed and with the full k-points, this state lies 128 meV per Mn below parallel spins. The list leaves out further states, from −38 up."]}}